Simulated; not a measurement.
{"material": "amorphous In₃₉Ga₃₀Zn₁₉Sn₁₂ oxide", "family": "amorphous oxide semiconductors", "design": {"base": "In", "second": "Ga", "second_percent": 30, "third": "Sn", "third_percent": 12, "fourth": "Zn", "fourth_percent": 19}, "nominal_atomic_percent": {"Ga": 12.17, "In": 15.82, "O": 59.43, "Sn": 4.87, "Zn": 7.71}, "method": "One cell of this glass, which learned potentials quenched from the melt and DFT then relaxed. One cell's values scatter about the glass's. Springs kept the hot anions from pairing. So fast a quench leaves more disorder than a real glass has, and the composition may really crystallise or unmix. VASP then calculated the cells in r²SCAN+rVV10 at one k-point, without spin. A cell counts as relaxed if no force is over 0.15 eV/Å. A learned potential proposes how the ions follow a strain or a field, and directions in which it slides are pinned. That can leave one cell's modulus a fifth too high. The moduli are Voigt's averages, an upper bound. Neighbours are counted within 1.32 times the cation's usual distance to its three nearest anions, and their means are over the cations. The mean bond length averages each kind of bond's median. The formation energy is from the elements' crystals and molecules, whose runs had their own cutoff and k-meshes, with no correction. The electrons' responses are plain r²SCAN's. ε∞ is from our DFT code, by perturbation theory on a 3×3×3 mesh, with the cells as VASP had relaxed them. The ions' part of κ is VASP's, with Born charges from a finite field at one k-point. The spectrum is VASP's, of independent electrons on a 3×3×3 mesh, with the empty bands raised by HSE06's shift. Tauc's line is fitted where α is 30,000 to 200,000 per cm, and no gap is given where it ends well below the cells' lowest transitions. The index is at 633 nm, from our DFT code's ε∞, with that spectrum's dispersion.", "check_against_measurements": {"summary": "Against measurements on dense films and bulk glasses of oxides and oxynitrides, this method's mean error, and its root-mean-square error in a change, were: density 1% low and 5% (45 cases); Young's modulus 18% low and 21% (29 cases); index 1% high and 3% (34 cases); dielectric constant κ 3% low and 37% (76 cases); Tauc gap 13% low and 23% (31 cases, and 1 with no value). Over amorphous materials of all sorts, they were 1% high and 2% for 50 bond lengths, and 1% high and 13% for 53 coordination numbers. No formation energy or thermal conductivity was compared. Those cases had ε∞ from VASP's finite field at one k-point, so the index and κ with our DFT code's ε∞ haven't been compared with measurements.", "properties": {"density": {"bar": "met", "least_change_taken_as_resolved": "12%"}, "Young's modulus": {"bar": "missed, with an error in a change of 21% (23% among films), against a bar of 11% and 64% for predicting no change", "least_change_taken_as_resolved": "26%"}, "refractive index": {"bar": "missed, with an error in a change of 4.1% among films, against a bar of 3.5% and 19% for predicting no change", "least_change_taken_as_resolved": "7%"}, "dielectric constant κ": {"bar": "missed, with an error in a change of 37% (45% among films), against a bar of 15% and 90% for predicting no change", "least_change_taken_as_resolved": "57%"}, "mean bond length": {"bar": "missed, with an error in a change of 2.7% among films, against a bar of 2% and 22% for predicting no change", "least_change_taken_as_resolved": "4%"}, "mean coordination number": {"bar": "missed, with an error in a change of 13% (15% among films), against a bar of 10% and 69% for predicting no change", "least_change_taken_as_resolved": "17%"}}}, "atoms_in_the_cell": {"Ga": 12, "In": 16, "O": 59, "Sn": 5, "Zn": 7}, "density_g_per_cm3": 6.32, "youngs_modulus_gpa": 125.808, "mean_coordination": 5.25, "mean_bond_length_angstrom": 2.053, "formation_energy_ev_per_atom": -1.837, "static_dielectric_constant": 15.106, "refractive_index": 2.093, "bulk_modulus_gpa": 111.291, "shear_modulus_gpa": 47.96, "electronic_dielectric_constant": 4.181, "hse06_gap_between_levels_at_gamma_ev": 2.517, "failures": [], "structure_from_the_learned_potential": {"cubic_cell_side_angstrom": 10.731, "positions_angstrom": {"Ga": [[3.511, 7.458, 8.142], [1.621, 3.572, 10.573], [0.502, 2.943, 4.605], [9.445, 0.803, 3.687], [6.002, 7.727, 9.632], [4.605, 2.377, 5.553], [10.275, 0.717, 9.66], [10.088, 0.078, 6.561], [7.254, 1.603, 7.559], [5.929, 8.324, 1.771], [7.184, 4.323, 8.506], [2.375, 9.876, 10.158]], "In": [[4.365, 0.313, 2.105], [2.085, 2.045, 7.558], [4.257, 5.959, 0.587], [7.404, 8.994, 6.976], [3.259, 3.215, 2.859], [6.787, 0.152, 10.503], [1.118, 6.736, 10.472], [0.601, 7.9, 6.234], [8.346, 6.15, 0.838], [8.128, 8.166, 3.979], [5.531, 5.529, 3.685], [6.583, 0.534, 4.263], [4.404, 10.328, 7.475], [1.012, 1.174, 1.76], [0.455, 6.09, 3.332], [9.882, 9.124, 1.045]], "O": [[4.283, 3.971, 4.499], [2.654, 10.325, 1.249], [2.706, 8.115, 9.771], [9.585, 8.654, 7.172], [4.749, 1.573, 3.713], [3.142, 8.597, 6.626], [8.797, 10.72, 10.543], [3.14, 0.364, 9.02], [2.823, 3.096, 9.229], [9.736, 4.203, 4.624], [0.711, 9.882, 5.683], [5.898, 0.788, 8.62], [0.252, 0.981, 7.984], [5.672, 9.185, 0.055], [5.657, 3.756, 9.49], [4.909, 4.43, 1.91], [8.377, 10.15, 4.527], [9.862, 5.235, 1.958], [4.101, 7.581, 1.841], [7.967, 3.813, 0.954], [10.173, 1.469, 5.275], [8.296, 5.459, 9.492], [8.199, 8.121, 1.894], [0.087, 2.195, 10.68], [1.923, 1.669, 3.793], [8.176, 2.716, 8.711], [0.322, 4.626, 9.674], [7.024, 4.591, 6.728], [3.366, 0.963, 6.22], [1.674, 6.628, 5.031], [0.888, 7.648, 1.812], [4.379, 6.366, 5.227], [5.712, 9.748, 5.721], [8.329, 0.157, 7.26], [1.247, 3.642, 6.352], [5.389, 1.523, 0.602], [0.562, 10.072, 10.41], [7.512, 5.093, 3.73], [2.324, 5.23, 0.534], [10.445, 10.474, 2.522], [3.844, 3.466, 6.848], [10.406, 2.465, 2.824], [0.665, 7.092, 8.346], [5.212, 8.505, 8.088], [6.303, 1.795, 5.985], [3.336, 9.501, 3.818], [6.156, 10.118, 2.458], [9.825, 7.389, 10.523], [2.78, 5.777, 7.566], [7.392, 7.279, 5.791], [9.754, 7.011, 4.585], [6.34, 6.727, 0.623], [9.691, 5.675, 7.134], [2.529, 2.463, 1.106], [4.695, 6.347, 9.286], [1.721, 4.37, 3.807], [7.92, 1.856, 3.257], [5.992, 7.673, 3.584], [7.642, 8.103, 8.887]], "Sn": [[2.819, 5.006, 5.64], [8.785, 3.679, 2.844], [8.443, 5.495, 5.603], [9.35, 7.1, 8.546], [4.458, 8.318, 4.988]], "Zn": [[2.168, 0.049, 4.839], [2.499, 8.538, 2.295], [9.378, 3.607, 10.138], [4.386, 1.916, 9.673], [4.132, 4.525, 8.463], [6.117, 3.384, 0.698], [0.719, 5.048, 7.788]]}}, "structure_relaxed_by_dft": {"cubic_cell_side_angstrom": 10.705, "positions_angstrom": {"Ga": [[3.497, 7.435, 8.117], [1.61, 3.554, 10.546], [0.51, 2.937, 4.589], [9.428, 0.801, 3.677], [5.988, 7.708, 9.606], [4.601, 2.375, 5.525], [10.233, 0.709, 9.624], [10.05, 0.052, 6.533], [7.234, 1.621, 7.54], [5.924, 8.299, 1.778], [7.148, 4.323, 8.502], [2.368, 9.838, 10.134]], "In": [[4.349, 0.303, 2.103], [2.069, 2.029, 7.53], [4.249, 5.928, 0.571], [7.368, 8.988, 6.968], [3.262, 3.211, 2.832], [6.754, 0.141, 10.46], [1.108, 6.71, 10.456], [0.614, 7.878, 6.216], [8.323, 6.136, 0.842], [8.122, 8.147, 3.989], [5.509, 5.536, 3.66], [6.571, 0.532, 4.248], [4.387, 10.31, 7.452], [1.015, 1.157, 1.747], [0.469, 6.081, 3.316], [9.842, 9.101, 1.041]], "O": [[4.278, 3.979, 4.472], [2.639, 10.285, 1.251], [2.724, 8.069, 9.773], [9.567, 8.659, 7.146], [4.74, 1.581, 3.693], [3.116, 8.591, 6.613], [8.763, 10.702, 10.539], [3.115, 0.362, 8.987], [2.802, 3.097, 9.187], [9.707, 4.186, 4.617], [0.706, 9.845, 5.631], [5.866, 0.797, 8.593], [0.251, 0.973, 7.951], [5.612, 9.163, 0.059], [5.629, 3.744, 9.49], [4.902, 4.413, 1.895], [8.367, 10.127, 4.552], [9.849, 5.219, 1.946], [4.095, 7.5, 1.894], [7.952, 3.807, 0.945], [10.147, 1.472, 5.271], [8.252, 5.483, 9.46], [8.166, 8.1, 1.899], [0.095, 2.185, 10.65], [1.929, 1.669, 3.771], [8.16, 2.717, 8.713], [0.312, 4.628, 9.652], [7.01, 4.551, 6.708], [3.356, 0.967, 6.193], [1.707, 6.633, 4.996], [0.878, 7.624, 1.8], [4.4, 6.35, 5.263], [5.693, 9.737, 5.701], [8.303, 0.164, 7.275], [1.25, 3.636, 6.329], [5.369, 1.503, 0.604], [0.549, 10.032, 10.375], [7.489, 5.084, 3.711], [2.313, 5.203, 0.556], [10.425, 10.429, 2.521], [3.847, 3.466, 6.829], [10.386, 2.454, 2.803], [0.671, 7.104, 8.336], [5.214, 8.486, 8.048], [6.309, 1.81, 5.952], [3.345, 9.482, 3.797], [6.148, 10.094, 2.454], [9.793, 7.373, 10.504], [2.744, 5.761, 7.546], [7.387, 7.255, 5.807], [9.746, 6.99, 4.575], [6.319, 6.71, 0.622], [9.673, 5.684, 7.113], [2.55, 2.429, 1.083], [4.693, 6.316, 9.241], [1.723, 4.363, 3.781], [7.893, 1.852, 3.236], [5.995, 7.661, 3.6], [7.638, 8.142, 8.899]], "Sn": [[2.824, 5.0, 5.621], [8.764, 3.668, 2.833], [8.42, 5.473, 5.589], [9.326, 7.109, 8.526], [4.444, 8.297, 4.981]], "Zn": [[2.164, 0.045, 4.813], [2.493, 8.495, 2.293], [9.357, 3.599, 10.121], [4.348, 1.912, 9.665], [4.118, 4.513, 8.436], [6.107, 3.344, 0.716], [0.716, 5.032, 7.763]]}}, "run_times": ["r²SCAN response to a field in our DFT code, 4 runs (99 to 101 atoms): 28 to 30 s each on one H100."]}